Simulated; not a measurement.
{"material": "amorphous SiO₂/largely crystalline HfO₂ with an oxide layer of 75% Al and 25% Eu", "family": "dipole layers between amorphous silica and largely crystalline hafnia", "design": {"dopant": "Eu", "codopant": "Al", "share": 75}, "added_cations_1e14_per_cm2": {"Al": 5.44, "Eu": 1.81}, "method": "Learned potentials made this structure. NEP89 quenched the two films, and PET-MAD relaxed them, and then, with every mass set to 25 u, melted the middle of the stack at 5000 K, held it at 3200 K for 4.5 ps, cooled it to 1400 K in 9 ps and then to 100 K, and relaxed it. r²SCAN in VASP at 420 eV (PAW, Γ point, dipole correction) then relaxed it for up to 12 steps, towards 0.12 eV/Å. Atoms tagged 0 stayed where the potentials put them, and those tagged 2 moved as one body. A threshold shift is the vacuum step of a blank, which is the same stack with a layer of HfO₂, less this stack's. The learned potential is poor for open 4f shells, so it melted Y in place of Eu, and only the DFT relaxation tells the two apart. There Eu is trivalent, with its 4f electrons held in the core, so their levels are left out of the gap. Our DFT code has no PAW file of Eu, Gd or Yb with 4f in the core, so VASP calculated these cells. The undoped ones are our DFT code's.", "check_against_measurements": "This method missed its check: for six elements, differences between mean shifts were 0.32 V off, where 0.25 was allowed and predicting no change gives 0.44. That supports a large change's direction, and not its size. The other quantities are unchecked. Measured with Al alone, in other stacks: +40 mV for each 10¹⁴/cm² (Suarez-Segovia et al., IEEE Electron Device Letters), and +0.12 V for 0.56 nm of its oxide (Zheng et al., IEEE Transactions on Electron Devices, 2022). No measured shift was compared for Eu.", "limits": "There is no silicon channel, gate metal or fixed charge, and the layer was put at the interface by hand. The potentials have no explicit long-range electrostatics. PET-MAD's energies favour large dipoles more than r²SCAN's do, so it probably exaggerates differences between layers. The slab's free faces can set its gap. The melt's height is fixed by an assumed volume for each oxide, which the added thickness mostly repeats.", "note": "This is one small glass. Its step scatters from glass to glass by 0.6 to 1.2 V, depending on the layer, so only the mean of many is a prediction. A state's shares are of its weight inside VASP's PAW spheres, and another division would give other shares.", "zero_of_the_shifts": "The blank only adds HfO₂ to HfO₂, which should shift nothing, yet its vacuum step lies 0.26 ± 0.05 V from that of the stack with no layer, for an unknown cause. So the zero of these shifts is unsure by about that much, and those from the blank were mostly more negative than the measured ones.", "threshold_shift_of_all_cells_V": {"mean": 0.061, "standard_error": 0.088, "cells": 125, "mean_from_the_stack_with_no_layer": 0.329}, "r2SCAN": {"vacuum_step_hafnia_less_silica_eV": -1.049, "slab_gap_eV": 4.399, "highest_filled_state_shares": {"Si": 0.0, "O": 0.93, "Hf": 0.06, "Al": 0.0, "Eu": 0.01}, "lowest_empty_state_shares": {"Si": 0.0, "O": 0.13, "Hf": 0.87, "Al": 0.0, "Eu": 0.0}, "threshold_shift_V": -0.734, "largest_force_left_eV_per_angstrom": 0.201, "dopants": {"Al": {"effective_coordination_number": 4.07, "oxygen_bond_angstrom": 1.781, "share_of_its_oxygens_on_Si": 0.42, "share_of_its_oxygens_on_Hf": 0.63}, "Eu": {"effective_coordination_number": 5.74, "oxygen_bond_angstrom": 2.287, "share_of_its_oxygens_on_Si": 0.54, "share_of_its_oxygens_on_Hf": 0.69}}, "Si_O_Si_bridges": 41, "oxygens_on_one_Si": 14, "O_O_bonds": 0}, "structure_from_the_learned_potentials": {"cell_angstrom": [10.5, 10.5, 29.0], "elements": "Si Si Si O O Si O Si O O O O O Si O Si O Si O O O Si O O Si O O O O O Si Si Si O Si Si O Si O O O O Si O Si O O O O O Si Si O O O Si Si O O O Si O O Si O O O O O O O O O O Hf O Hf Hf Hf O O Hf O O O O O O Hf Hf O Hf Hf O O Hf Hf O O Hf Hf Hf O O O Hf O Hf O Hf Hf O O O O O Hf O O Hf O O O O O O O O O O Hf O O O O O Hf O O Hf O O O Hf O O O O O Al Al O Eu O Al Eu O O O O Al O Al Al", "tags": "01111111100001010101110111110010001100111110011111000000000100001001011121112222112112211221212212122121211122121112112211112121121122212122222111111111111111111111", "positions_angstrom": [[6.223, 4.49, 6.739], [5.518, 4.454, 9.657], [9.573, 2.83, 11.822], [3.94, 2.417, 12.784], [9.713, 6.112, 17.913], [2.473, 4.716, 10.214], [1.177, 4.902, 9.263], [0.792, 0.433, 12.702], [2.112, 5.493, 11.574], [4.187, 0.811, 6.089], [7.568, 8.087, 6.19], [6.368, 3.982, 8.267], [7.666, 4.291, 5.991], [3.652, 7.844, 12.128], [9.73, 7.758, 7.672], [6.934, 0.054, 14.868], [4.166, 2.169, 8.283], [6.298, 9.08, 12.232], [9.373, 4.705, 7.926], [10.102, 1.278, 12.026], [6.181, 9.406, 15.772], [1.466, 8.664, 17.141], [4.89, 8.663, 6.544], [9.42, 3.622, 18.55], [0.811, 8.007, 13.031], [6.395, 5.499, 10.554], [6.513, 5.189, 13.255], [6.527, 9.618, 10.731], [3.679, 10.112, 8.382], [10.27, 10.38, 7.399], [6.925, 9.454, 9.184], [9.988, 9.17, 8.413], [6.169, 7.696, 6.999], [6.127, 0.39, 8.564], [6.142, 6.174, 12.029], [3.906, 2.405, 11.174], [9.416, 6.224, 5.642], [9.2, 7.764, 6.137], [10.488, 3.844, 12.677], [2.589, 3.108, 10.608], [6.928, 7.58, 12.226], [2.447, 7.803, 13.253], [1.54, 8.949, 10.555], [8.571, 9.499, 9.09], [10.389, 3.931, 8.938], [4.54, 6.499, 12.091], [9.7, 3.296, 10.236], [5.305, 3.218, 10.776], [2.991, 8.22, 10.679], [1.59, 1.389, 13.727], [9.216, 4.729, 6.296], [3.746, 9.859, 6.762], [6.428, 7.874, 8.623], [5.076, 3.48, 6.134], [2.205, 9.547, 6.222], [0.645, 10.102, 6.066], [0.906, 2.618, 6.396], [0.977, 9.071, 9.033], [0.717, 1.18, 5.594], [3.955, 5.006, 9.49], [3.995, 2.358, 6.663], [5.842, 6.102, 6.701], [2.51, 2.918, 6.27], [4.596, 0.791, 9.045], [4.22, 0.927, 10.6], [0.59, 2.769, 8.016], [10.373, 3.712, 5.72], [1.641, 10.344, 11.41], [10.183, 8.895, 5.371], [0.503, 8.01, 11.429], [6.946, 10.107, 13.284], [2.3, 4.501, 14.177], [9.812, 4.668, 21.807], [2.992, 0.6, 17.826], [6.216, 5.492, 15.4], [6.089, 1.446, 14.945], [1.064, 0.532, 22.1], [6.312, 8.441, 23.197], [2.808, 3.194, 23.199], [6.312, 9.915, 21.808], [4.595, 8.432, 19.449], [2.716, 1.892, 19.443], [6.312, 1.942, 21.614], [1.065, 0.687, 19.985], [8.365, 8.649, 19.867], [4.56, 1.898, 23.572], [1.062, 1.903, 23.572], [6.748, 6.731, 17.636], [6.009, 2.098, 19.495], [9.812, 3.196, 23.2], [2.814, 9.918, 21.814], [9.856, 7.328, 19.536], [6.309, 3.193, 23.199], [1.077, 6.089, 19.889], [1.062, 7.151, 23.573], [9.815, 8.445, 23.201], [2.497, 5.963, 15.787], [2.812, 1.945, 21.614], [6.144, 4.213, 17.054], [4.562, 0.531, 22.099], [4.56, 5.779, 22.093], [10.058, 1.891, 19.395], [6.315, 7.191, 21.61], [4.665, 6.003, 19.933], [8.058, 1.898, 23.57], [9.578, 6.404, 15.804], [6.076, 1.239, 17.665], [6.42, 7.518, 19.54], [8.063, 7.148, 23.566], [1.061, 5.784, 22.096], [7.81, 4.85, 18.144], [1.058, 4.345, 23.626], [6.96, 3.731, 19.486], [8.053, 6.104, 19.912], [0.649, 4.974, 16.162], [4.561, 4.339, 23.62], [0.754, 4.538, 18.197], [8.326, 4.887, 16.066], [9.818, 1.947, 21.616], [2.813, 8.443, 23.199], [6.795, 9.165, 18.162], [8.056, 2.813, 12.274], [0.365, 9.509, 13.531], [7.96, 0.986, 19.951], [8.06, 4.34, 23.622], [3.109, 2.174, 15.708], [9.814, 9.917, 21.812], [9.38, 0.386, 17.998], [1.238, 3.322, 19.798], [6.311, 4.665, 21.807], [3.093, 6.991, 19.345], [5.133, 3.796, 14.857], [4.564, 7.146, 23.566], [2.811, 7.194, 21.612], [9.823, 7.197, 21.613], [4.251, 2.924, 18.532], [8.061, 5.78, 22.095], [0.738, 8.464, 18.574], [2.809, 4.667, 21.811], [8.062, 0.529, 22.099], [4.564, 9.588, 23.624], [8.061, 9.589, 23.625], [1.064, 9.593, 23.629], [5.058, 2.626, 16.516], [0.218, 6.603, 13.697], [1.002, 2.339, 17.627], [3.022, 8.332, 17.449], [4.703, 9.01, 12.548], [9.075, 8.434, 16.675], [9.604, 10.116, 16.422], [2.716, 2.732, 14.065], [4.479, 0.771, 20.022], [6.196, 2.914, 13.156], [4.431, 6.36, 15.58], [8.096, 10.091, 18.896], [4.717, 9.835, 17.778], [7.608, 7.079, 15.165], [8.473, 0.262, 15.308], [1.111, 7.529, 16.006], [0.959, 10.122, 16.417], [1.112, 5.086, 12.948], [2.601, 5.619, 17.786], [1.901, 1.23, 16.631], [7.264, 8.177, 16.553]]}, "structure_after_r2SCAN": {"cell_angstrom": [10.5, 10.5, 29.0], "elements": "Si Si Si O O Si O Si O O O O O Si O Si O Si O O O Si O O Si O O O O O Si Si Si O Si Si O Si O O O O Si O Si O O O O O Si Si O O O Si Si O O O Si O O Si O O O O O O O O O O Hf O Hf Hf Hf O O Hf O O O O O O Hf Hf O Hf Hf O O Hf Hf O O Hf Hf Hf O O O Hf O Hf O Hf Hf O O O O O Hf O O Hf O O O O O O O O O O Hf O O O O O Hf O O Hf O O O Hf O O O O O Al Al O Eu O Al Eu O O O O Al O Al Al", "tags": "01111111100001010101110111110010001100111110011111000000000100001001011121112222112112211221212212122121211122121112112211112121121122212122222111111111111111111111", "positions_angstrom": [[6.223, 4.49, 6.739], [5.531, 4.477, 9.625], [9.74, 2.814, 11.848], [3.952, 2.391, 12.721], [10.075, 5.963, 17.71], [2.5, 4.752, 10.121], [1.183, 4.918, 9.198], [0.893, 0.395, 12.744], [2.184, 5.568, 11.463], [4.187, 0.811, 6.089], [7.568, 8.087, 6.19], [6.368, 3.982, 8.267], [7.666, 4.291, 5.991], [3.757, 7.858, 12.074], [9.73, 7.758, 7.672], [7.199, 0.009, 14.759], [4.166, 2.169, 8.283], [6.388, 9.074, 12.194], [9.373, 4.705, 7.926], [10.221, 1.252, 12.057], [6.508, 9.288, 15.607], [1.748, 8.542, 17.006], [4.89, 8.663, 6.544], [9.834, 3.505, 18.44], [0.929, 7.977, 13.002], [6.446, 5.499, 10.496], [6.619, 5.162, 13.17], [6.516, 9.622, 10.692], [3.679, 10.112, 8.382], [10.27, 10.38, 7.399], [6.927, 9.46, 9.162], [9.988, 9.17, 8.413], [6.169, 7.696, 6.999], [6.127, 0.39, 8.564], [6.231, 6.17, 11.98], [3.904, 2.426, 11.123], [9.416, 6.224, 5.642], [9.2, 7.764, 6.137], [10.762, 3.766, 12.651], [2.606, 3.148, 10.542], [7.017, 7.577, 12.159], [2.562, 7.78, 13.205], [1.609, 8.957, 10.532], [8.571, 9.499, 9.09], [10.389, 3.931, 8.938], [4.63, 6.505, 12.031], [9.779, 3.283, 10.261], [5.304, 3.234, 10.718], [3.079, 8.256, 10.635], [1.684, 1.323, 13.826], [9.216, 4.729, 6.296], [3.746, 9.859, 6.762], [6.428, 7.874, 8.623], [5.076, 3.48, 6.134], [2.205, 9.547, 6.222], [0.645, 10.102, 6.066], [0.906, 2.618, 6.396], [0.977, 9.071, 9.033], [0.717, 1.18, 5.594], [3.983, 5.033, 9.406], [3.995, 2.358, 6.663], [5.842, 6.102, 6.701], [2.51, 2.918, 6.27], [4.596, 0.791, 9.045], [4.221, 0.936, 10.59], [0.59, 2.769, 8.016], [10.373, 3.712, 5.72], [1.73, 10.324, 11.437], [10.183, 8.895, 5.371], [0.588, 8.013, 11.412], [7.114, 10.128, 13.157], [2.57, 4.52, 14.012], [10.25, 4.464, 21.59], [3.374, 0.586, 17.566], [6.519, 5.397, 15.331], [6.307, 1.372, 14.877], [1.501, 0.329, 21.882], [6.75, 8.237, 22.979], [3.246, 2.991, 22.982], [6.75, 9.711, 21.59], [5.04, 8.163, 19.252], [3.152, 1.723, 19.284], [6.75, 1.739, 21.397], [1.497, 0.528, 19.764], [8.762, 8.442, 19.686], [4.998, 1.694, 23.355], [1.5, 1.699, 23.355], [7.144, 6.575, 17.449], [6.445, 1.915, 19.314], [10.25, 2.993, 22.982], [3.251, 9.714, 21.596], [10.248, 7.114, 19.352], [6.747, 2.989, 22.981], [1.495, 5.938, 19.669], [1.5, 6.947, 23.355], [10.253, 8.242, 22.984], [2.864, 5.873, 15.638], [3.25, 1.741, 21.396], [6.498, 4.072, 16.931], [5.0, 0.327, 21.881], [4.998, 5.576, 21.875], [10.471, 1.712, 19.127], [6.753, 6.987, 21.393], [5.08, 5.744, 19.746], [8.496, 1.694, 23.353], [9.886, 6.272, 15.637], [6.441, 1.12, 17.488], [6.876, 7.36, 19.344], [8.501, 6.944, 23.348], [1.499, 5.58, 21.879], [8.206, 4.671, 17.969], [1.496, 4.141, 23.408], [7.442, 3.501, 19.301], [8.458, 5.911, 19.716], [1.002, 4.856, 15.975], [4.998, 4.135, 23.403], [1.119, 4.365, 17.953], [8.656, 4.748, 15.9], [10.256, 1.743, 21.398], [3.251, 8.24, 22.982], [7.221, 9.009, 17.972], [8.247, 2.87, 12.345], [0.467, 9.461, 13.551], [8.397, 0.771, 19.757], [8.498, 4.137, 23.404], [3.363, 2.218, 15.602], [10.252, 9.714, 21.595], [9.754, 0.236, 17.76], [1.716, 3.144, 19.508], [6.749, 4.461, 21.59], [3.538, 6.741, 19.172], [5.353, 3.758, 14.817], [5.001, 6.942, 23.348], [3.249, 6.991, 21.395], [10.261, 6.993, 21.396], [4.687, 2.8, 18.472], [8.499, 5.576, 21.877], [0.91, 8.392, 18.37], [3.247, 4.463, 21.593], [8.5, 0.326, 21.882], [5.002, 9.384, 23.406], [8.498, 9.386, 23.407], [1.502, 9.389, 23.412], [5.336, 2.53, 16.433], [0.357, 6.543, 13.613], [1.188, 2.176, 17.346], [3.272, 8.199, 17.43], [4.801, 9.009, 12.558], [9.422, 8.322, 16.385], [9.95, 10.006, 16.16], [2.807, 2.728, 14.02], [4.908, 0.529, 19.792], [6.284, 2.836, 13.048], [4.774, 6.357, 15.503], [8.552, 9.882, 18.706], [5.06, 9.675, 17.621], [7.918, 6.93, 14.992], [8.756, 0.196, 15.133], [1.465, 7.397, 15.862], [1.316, 9.988, 16.231], [1.302, 5.085, 12.877], [2.999, 5.419, 17.588], [2.19, 1.129, 16.402], [7.61, 8.055, 16.354]]}, "run_times": ["melt and quench of 2 cells with the learned potential PET-MAD, 64 runs (164 atoms): 3,118 to 6,490 s each on 4 vCPUs (AMD EPYC).", "r²SCAN relaxation in VASP, 128 runs (164 atoms): 824 to 10,440 s each on 16 vCPUs (AMD EPYC, Intel Xeon).", "HSE06 single point in VASP, 4 runs (164 atoms): 1,146 to 2,116 s each on 16 vCPUs (AMD EPYC)."]}